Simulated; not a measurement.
{"film": "amorphous Ga–Zn oxide (Ga:Zn = 1:1)", "defect": "one added H", "method": "Plane-wave PAW DFT in VASP 6.6.1, with the potentials In_d, Ga_d_GW, Zn, O and H, at 450 eV, in a periodic amorphous cell of about 72 metal atoms, made self-consistent at the one k-point (¼, ¼, ¼). Each run begins with a rough one in PBEsol, which in a charged cell gives a BRMIX warning, as it starts from neutral atoms. Every run is a single point at a structure that r²SCAN relaxed in our DFT code, in a cell that a learned potential had quenched. A defect's structure is a minimum from a search about one site. It needn't be the lowest there, nor its charge the stable one. The cell has one defect for about 100 O, and a uniform background cancels any charge. Its O are matched to the perfect film's by the least movement, which also names any vacant site, and a distance from the defect is from the nearest of that site and its H. r²SCAN and LAK are meta-GGAs, and HSE06 is a screened hybrid. A quadrupole coupling, as NMR sees it, is C_Q = eQV_zz/h, where V_zz is the largest principal value in size of the electric field gradient at the nucleus, with the atoms at rest and no spin. η is that tensor's asymmetry, from 0 to 1, and near 1 the sign of C_Q means little. Q is 2.85783 for ²H, −25.58 for ¹⁷O, 772 for ¹¹⁵In, 107 for ⁷¹Ga and 122 for ⁶⁷Zn, in mb (Pyykkö, Mol. Phys. 116, 1328, 2018), the last good to 8%. The cores are frozen, so their polarisation is left out. The atoms described are any H, any hydroxyl's O, the nearest metal to any H on metal and, where electrons are trapped, the nearby metal or pair of metals whose spheres gain most s electrons in r²SCAN. Beside an H, those must also match the metals that hold the electrons in our DFT code. If that leaves no O or no metal, the most changed one is added, which is that within 4 Å whose 1s level the defect moves most, up or down. In, Ga and Zn count as bonded to O within 2.65, 2.35 and 2.5 Å, and to H within 2.45, 2.2 and 2.25, and H to O within 1.3.", "film's_making": "The film is modelled by 8 cubic, periodic and stoichiometric cells of 162 atoms, with no surface and no hydrogen of their own. A learned potential cooled each from a melt, at 10 K/ps from 1,900 to 700 K, at no pressure. r²SCAN relaxed the cells to zero pressure, though a cube keeps a shear stress of about 1 GPa, and aged them: it put a vacancy (neutral, and +2) or a proton at each O, or a hydride beside each metal atom, relaxed, undid that and relaxed again, and kept any form that was over 0.04 eV lower with no O–O or metal–metal bond. A wider search can still find lower ones. A sputtered or ALD film isn't made so, and its structure may differ.", "known_errors": "Against PySCF's r²SCAN with all electrons in 11 small molecules, the gradients at In, Ga and Zn were on average 10 to 12% too small with the usual potentials, and 2 to 4% with semicore ones, which free the next s and p shells. With either they were about 4% too small at O, and 3% too large at H. In four cells of amorphous InGaZnO₄, semicore potentials raised In's by 10%, Ga's by 9% and Zn's by 4%. No value here is corrected for that. In five defects' cells with the usual potentials, a cutoff of 600 eV or four k-points moved an element's in r²SCAN by under 1% on average. No larger cell was tried, and no second code has repeated a film.", "lab_check": "Against seven measured couplings of Zn, Ga and O in crystalline oxides and hydroxides, r²SCAN's median miss was 20%, which misses our bar of 15%, LAK's 20% and HSE06's 18%. r²SCAN's were 20 to 26% too small at three Ga, 43% at the one Zn, and up to 17% too large at three O. With semicore potentials, which we tried afterwards, its median miss was 18%. We found none at In or H, or in a film.", "series": "Quadrupole couplings: added H atoms in amorphous Ga–Zn oxide (Ga:Zn = 1:1)", "cell": {"name": "cell 2, site 115", "atoms_with_no_defect": "Ga36 Zn36 O90", "side_Å": 12.53, "film's_density_g/cm³": 5.17}, "charge": "−1", "hydrogen_is": "a hydroxyl", "atoms_within_4_Å_of_the_defect_or_described_below,_by_their_numbers_in_this_cell,_xyz_in_Å": "H 162: 0.00 0.00 0.00; O 150: -0.81 0.19 0.51; O 146: 1.60 0.12 -1.09; Zn 49: -1.43 2.03 0.12; Ga 30: 2.45 0.57 0.46; Zn 48: -2.28 -0.65 -0.99; Zn 44: -1.53 -1.17 1.74; Zn 55: 1.14 -2.03 -1.16; O 142: 1.94 -0.37 1.93; O 86: -1.52 -0.55 -2.67; O 115: -0.17 3.17 -0.70; O 157: -2.85 1.31 -1.00; O 75: -0.42 -2.63 2.11; O 122: 2.37 2.39 0.95; Zn 60: 0.73 0.29 3.41; Zn 47: 1.82 -2.55 1.63; O 76: -3.19 -1.42 0.51; Ga 26: 2.42 0.98 -2.51; Zn 50: -0.13 -3.64 0.24; Zn 43: -2.21 1.19 -2.99; O 114: 3.09 -2.41 -0.07; O 83: -2.53 0.10 3.01; O 87: 1.09 1.96 -3.31", "about_this_form": ["A wider search in r²SCAN has since found a lower form at this site and charge.", "In r²SCAN this form's highest filled level lies over the conduction edge or within 0.3 eV of it, so in a larger cell the band may take its electrons.", "Its H is bonded as at charge +1, and metals nearby trap the two further electrons. Except in Ga-rich films with no In, such forms nearly always lie over their site's form at +1 in HSE06, even with the Fermi level at the conduction edge.", "The film doesn't go back once this defect is undone, so its changes include a lasting rearrangement."], "nuclei": [{"nucleus": "²H of atom 162", "is": "a hydroxyl's H", "neighbours_(and_how_many_O_each_metal_has)": "nearest O at 0.973 and 1.93 Å; its O has Zn at 1.97 Å (4 O), Zn at 1.98 Å (4 O), Zn at 2.26 Å (4 O)", "C_Q_MHz": {"r²SCAN": 0.266, "LAK": 0.266, "HSE06": 0.268}, "η": {"r²SCAN": 0.03, "LAK": 0.03, "HSE06": 0.02}}, {"nucleus": "¹⁷O of atom 150", "is": "a hydroxyl's O", "neighbours_(and_how_many_O_each_metal_has)": "Zn at 1.97 Å (4 O), Zn at 1.98 Å (4 O), Zn at 2.26 Å (4 O); H at 0.973 Å", "from_the_defect_Å": 0.97, "in_the_perfect_film": "Ga at 1.87 Å (4 O), Zn at 1.97 Å (4 O), Zn at 1.98 Å (4 O), Zn at 2.33 Å (4 O)", "moved_from_there_Å": 0.33, "in_the_perfect_film_in_r²SCAN": {"C_Q_MHz": 3.63, "η": 0.91}, "C_Q_MHz": {"r²SCAN": -5.74, "LAK": -5.97, "HSE06": -5.79}, "η": {"r²SCAN": 0.67, "LAK": 0.6, "HSE06": 0.68}}, {"nucleus": "⁶⁷Zn of atom 55", "is": "a metal with a share of the trapped electrons", "neighbours": "O at 2.01, 2.20 and 2.27 Å; nearest metal Zn at 2.49 Å", "from_the_defect_Å": 2.59, "in_the_perfect_film": "O at 1.92, 1.93, 1.99 and 2.32 Å; nearest metal Zn at 2.89 Å", "moved_from_there_Å": 1.12, "s_electrons_gained_in_r²SCAN": 0.1, "in_the_perfect_film_in_r²SCAN": {"C_Q_MHz": 37.6, "η": 0.51}, "C_Q_MHz": {"r²SCAN": 20.4, "LAK": 21.0, "HSE06": 21.0}, "η": {"r²SCAN": 0.92, "LAK": 0.94, "HSE06": 0.97}}, {"nucleus": "⁶⁷Zn of atom 50", "is": "a metal with a share of the trapped electrons", "neighbours": "O at 1.94, 2.08 and 2.14 Å; nearest metal Zn at 2.49 Å", "from_the_defect_Å": 3.65, "in_the_perfect_film": "O at 1.88, 1.94 and 1.99 Å; nearest metal Ga at 3.04 Å", "moved_from_there_Å": 1.41, "s_electrons_gained_in_r²SCAN": 0.06, "in_the_perfect_film_in_r²SCAN": {"C_Q_MHz": 43.9, "η": 0.55}, "C_Q_MHz": {"r²SCAN": -19.7, "LAK": -20.2, "HSE06": -21.0}, "η": {"r²SCAN": 0.66, "LAK": 0.68, "HSE06": 0.68}}], "other_atoms_within_4_Å": {"columns": "the atom (and its neighbours), its distance from the defect in Å, C_Q in MHz in the perfect film in r²SCAN, the same here in r²SCAN, LAK and HSE06, and η here in r²SCAN", "rows": ["O 146 (Ga2Zn) 1.93 6.07 5.18 4.86 5.34 0.22", "Zn 49 (4 O) 2.49 -6.9 -15.7 -15.8 -16.2 0.49", "Ga 30 (4 O) 2.55 -16.3 -15.5 -15.5 -16.2 0.63", "Zn 48 (4 O) 2.57 -38.3 -37.9 -38.1 -40.1 0.42", "Zn 44 (4 O) 2.59 -24.9 -24.8 -25.1 -26.0 0.38", "O 142 (GaZn3) 2.76 -1.40 -2.36 -2.24 -2.50 0.61", "O 86 (Zn3) 3.12 4.97 5.05 4.75 5.20 0.14", "O 115 (Ga2Zn) 3.25 4.81 4.56 4.14 4.80 0.34", "O 157 (GaZn3) 3.30 3.08 3.06 2.91 3.18 0.89", "O 75 (GaZn3, was GaZn2) 3.40 5.30 4.37 4.18 4.48 0.10", "O 122 (Ga3) 3.50 6.07 5.77 5.39 5.99 0.07", "Zn 60 (4 O) 3.50 -22.9 -24.9 -25.2 -25.9 0.70", "Zn 47 (5 O, was 4 O) 3.53 23.6 14.5 14.8 14.6 0.85", "O 76 (GaZn3) 3.53 3.87 3.45 3.20 3.61 0.85", "Ga 26 (4 O) 3.62 14.1 -4.9 -4.9 -5.1 0.77", "Zn 43 (4 O) 3.90 -23.9 -29.5 -29.7 -31.2 0.61", "O 114 (GaZn3, was GaZn2) 3.92 4.24 -4.29 -4.07 -4.50 0.31", "O 83 (Ga2Zn2) 3.93 3.03 3.18 3.04 3.28 0.73", "O 87 (Ga3) 4.00 6.10 5.82 5.42 6.05 0.29"]}, "run_times": ["r²SCAN ground state, with core levels and field gradients, in VASP, 2 runs (162 to 163 atoms): 385 to 400 s each on 16 vCPUs (AMD EPYC, Intel Xeon).", "LAK ground state, with core levels and field gradients, in VASP (163 atoms): 404 s on 16 vCPUs (AMD EPYC).", "HSE06 ground state, with core levels and field gradients, in VASP (163 atoms): 3,118 s on 16 vCPUs (AMD EPYC)."]}